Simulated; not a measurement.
{"formula": "Bi4Mn3ScO12", "space_group": "C2", "property": "band gap and magnetic moments under pressure", "method": {"name": "r²SCAN+U (U = 1.7 eV on Mn), from cells of slightly less and more volume with the shape and atoms relaxed, at 0 K", "program": "dft", "known_error": "In our tests of r²SCAN on nine mostly stiff crystals without moments, the gap's dE/d ln V was on average 1.0 eV from the measured one and its dE/dP 7 meV per GPa, though a soft crystal's error per GPa can be many times that, and those tests say nothing of a magnet's slopes."}, "notes": ["The slopes leave out spin–orbit coupling, which can change them.", "The remaining notes are on the crystal's structure and ground state.", "In our tests on oxides, the gap in r²SCAN with a U missed measured ones by 0.5 eV on average, and was about as often too wide as too narrow.", "r²SCAN+U can choose the wrong magnetic order, or give one to a crystal that really has none."], "caution": "The crystal's structure or ground state is in some doubt; see the notes after the results.", "values": {"gap_slope_with_pressure_meV_per_GPa": -40.7, "gap_slope_with_log_volume_eV": 3.88, "least_direct_gap_slope_with_log_volume_eV": 3.43, "log_moment_slope_with_log_volume": 0.16, "hydrostatic_bulk_modulus_GPa": 95.1}, "structure": {"cell": {"a": 9.591, "b": 5.726, "c": 9.854, "beta": 109.06}, "sites": [["Bi", "4c", 0.1295, 0, 0.3695], ["Bi", "4c", 0.1428, 0.5679, 0.8792], ["Mn", "2a", 0, 0.988, 0], ["Mn", "4c", 0.244, 0.5343, 0.2512], ["Sc", "2b", 0, 0.5607, 0.5], ["O", "4c", 0.0857, 0.6152, 0.3303], ["O", "4c", 0.1079, 0.95, 0.8359], ["O", "4c", 0.1409, 0.2045, 0.119], ["O", "4c", 0.1432, 0.7312, 0.0867], ["O", "4c", 0.156, 0.8441, 0.5857], ["O", "4c", 0.1612, 0.3554, 0.6301]], "relaxed_in": "r²SCAN+U (U = 1.7 eV on Mn)", "starting_structure": "a calculated one from the Materials Project"}, "ground_state": {"method": "r²SCAN+U", "program": "dft", "energy_above_hull_meV_per_atom": 29, "band_gap_eV": 0.9, "band_gap_with_spin_orbit_eV": 0.89, "magnetic_order": "ferromagnetic", "kind_of_order_is_decided_in_this_method": false}, "notes_on_the_results": {"notes": ["With 2% less and more volume (steps of 0.02 in ln V), and the shape and atoms relaxed, in the same magnetic order, the pressure changes by +2.06 and −1.75 GPa, which is a bulk modulus of 95.1 GPa. Each 1% of volume changes a by 0.29%, b by 0.52% and c by 0.22%, and the angles too.", "The r²SCAN+U gap changes by −76 meV when squeezed and by +79 meV when stretched, so dE/d ln V is 3.88 eV and dE/dP is −40.7 meV per GPa.", "The least direct gap changes by −68 meV when squeezed and by +69 meV when stretched, so its dE/d ln V is 3.43 eV and its dE/dP is −36.1 meV per GPa.", "The integral of the spin density's size, which is 0.64 μB per atom, changes by −0.32% when squeezed and by +0.31% when stretched, so d ln m/d ln V is 0.16. The net moment doesn't change.", "The remaining notes are on the crystal's structure and ground state.", "The magnetic order is undecided, since the lowest states are too close to rank with confidence."]}, "run_times": {"this_property": ["r²SCAN+U relaxation in a fixed cell, 7 runs (20 atoms, 192 k-points, spin-polarised): from 66 s (3 steps) to 3.8 min (7 steps) on 16 vCPUs, summing to 14 min.", "r²SCAN+U single point with band energies, 3 runs (20 atoms, 192 k-points, spin-polarised): from 34 s (bands at 61 k-points) to 68 s (bands at 53 k-points) on 16 vCPUs, summing to 2.5 min.", "Together these used 4.4 vCPU-hours."]}}